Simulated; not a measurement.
{"formula": "MnWO4", "space_group": "Cmcm", "property": "effective masses", "method": {"name": "r²SCAN+U without spin–orbit coupling or phonons, as the bare bands' conductivity masses, averaged over each edge's carriers at 300 K", "program": "The DFT code and BoltzTraP2 26.3.1"}, "notes": ["A carrier's mass is the harmonic mean over directions.", "The distance to the next band is the least at one k-point, among the states within 0.1 eV of the edge.", "Spin–orbit coupling on its heavy atoms can change the masses markedly.", "The moments are held in their order, which a real crystal may have lost at 300 K. Another order, even of nearly the same energy, can halve or double a heavy mass.", "These masses can depend strongly on the U, and with the same U two codes differed by a quarter in one of our tests. Real carriers in such a crystal may hop as small polarons, which are left out.", "The remaining notes are on the crystal's structure and ground state.", "In our tests on oxides of divalent Mn or Ni, the gap in r²SCAN with a U was mostly too narrow, by up to 1.8 eV.", "r²SCAN+U can choose the wrong magnetic order, or give one to a crystal that really has none."], "caution": "Some of these results are doubtful; see the notes after them.", "values": {"electron_mass_mₑ": 6.5, "electron_masses_by_direction_mₑ": {"along a": 5.6, "along b": 6.0, "along c": 8.8}, "electron_density_of_states_mass_mₑ": 6.1, "effective_density_of_conduction_states_at_300_K_per_cm3": 3.8e+20, "distance_to_the_next_conduction_band_of_its_spin_eV": 0.0, "hole_mass_mₑ": 12, "hole_masses_by_direction_mₑ": {"along c": 10, "along b": 10, "along a": 20}, "hole_density_of_states_mass_mₑ": 16, "effective_density_of_valence_states_at_300_K_per_cm3": 1.5e+21, "distance_to_the_next_valence_band_of_its_spin_eV": 0.0}, "structure": {"cell": {"a": 5.882, "b": 8.806, "c": 6.645}, "sites": [["Mn", "4a", 0, 0, 0], ["W", "4c", 0, 0.3553, 0.25], ["O", "8f", 0, 0.2382, 0.036], ["O", "8g", 0.2471, 0.9726, 0.25]], "relaxed_in": "r²SCAN+U (U = 1.7 eV on Mn and 3 eV on W)", "starting_structure": "a calculated one from the Open Quantum Materials Database"}, "ground_state": {"method": "r²SCAN+U", "program": "dft", "energy_above_hull_meV_per_atom": 74, "magnetic_order": "antiferromagnetic"}, "notes_on_the_results": {"notes": ["Two bands of one spin meet at the valence top, to within 5 meV.", "The magnetic cell is twice as large as the crystal's primitive cell. That folds the bands, so the next band can be the same one, brought from another wavevector.", "The remaining notes are on the crystal's structure and ground state.", "The crystal lies 74 meV per atom above another structure of this formula, a measured one (COD 9013908) in space group P2/c."], "on_the_method": {"known_error": "We have no test on magnets or on bands as narrow as its electrons' and holes', whose masses depend strongly on the functional and the U, and whose real carriers often hop as small polarons."}}, "run_times": {"this_property": ["r²SCAN+U single point with band energies, 5 runs (24 atoms, 120 k-points, spin-polarised): from 28 s (bands at 39 k-points) to 97 s (bands at 320 k-points) on 16 vCPUs, summing to 5.3 min.", "BoltzTraP2, band interpolation and Boltzmann transport (24 atoms, 26 bands, 333 irreducible k-points): 8 s on 4 vCPUs (AMD EPYC).", "Together these used 86 vCPU-minutes."]}}